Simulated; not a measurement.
{"material": "YInO₃/Ca₀.₅Pb₀.₅ZrO₃ on PbHfO₃(001)", "family": "junctions of perovskite oxides", "design": {"substrate": "PbHfO3", "face": "001", "first": "YInO3", "second": "Ca0.5Pb0.5ZrO3"}, "junction": "YInO₃/Ca₀.₅Pb₀.₅ZrO₃ on PbHfO₃(001)", "structure": "perovskite", "substrate": "PbHfO₃", "face": "(001)", "method": {"program": "dft", "version": "0.2.0 for most permittivities and relaxations of superlattices", "settings": "PAW at 520 eV. Each layer is relaxed in r²SCAN as a strained bulk crystal. Its band edges are those of a dielectric-dependent hybrid, which is PBE0 with its share of exact exchange set once to the inverse of the layer's electronic permittivity in r²SCAN. r²SCAN adds the shifts from a finer k-mesh and from spin–orbit coupling. The potentials at the atoms of an r²SCAN superlattice line up the two layers, whose middles are held while the interfaces relax, and the barriers are the mean of its two interfaces'."}, "check_against_measurements": {"summary": "The barrier for holes was compared with five measured junctions (Schafranek et al., 2011; Treske et al., 2015; Baniecki et al., 2017; Kim et al., 2019; Hoffmann et al., 2026), which are too few for a verdict. Two of the five are photoemission values that their authors think 0.3 and 0.4 eV too small, and two more junctions were left out since laboratories disagree. Its mean error was 0.58 eV in a value, more than the measured values' mean size of 0.34 eV, and 0.43 eV in a change between two junctions, which beats predicting no change (0.73 eV) only through one of the five. Two barriers calculated as 1.1 eV were measured as 0.16 and 0.30 eV, and one calculated as −0.54 eV as 0.15 eV. HSE06, which hadn't been chosen beforehand, did better on the same five, with 0.37 eV in a value and 0.16 eV in a change. The barrier for electrons did worse than predicting no change, with a mean error of 1.2 eV on six junctions, whose values were derived from valence offsets and gaps, or from tunnelling fits that their authors call underestimates (Kim et al., 2017 and 2019; Cho et al., 2021). Alloys and the gaps are unchecked.", "properties": {"barrier for holes": {"bar": "missed, with too few cases, an error in a change of 0.43 eV, against a bar of 0.35 and 0.73 for predicting no change, and an error in a value of 0.58 eV, against a bar of 0.17", "least_change_taken_as_resolved": "0.75 eV"}}, "failed": {"barrier for electrons": "an error in a change of 0.83 eV, against a bar of 0.13 and 0.27 for predicting no change"}}, "warnings": "An alloy is one small ordered cell, the interfaces are undoped, and the atoms don't vibrate. Whether a layer could be grown, or would relax its strain, separate or take another structure, is untested. Each bulk layer keeps a centre of inversion, so a ferroelectric is calculated unpolarised. The superlattice's free planes can polarise. In five junctions with a titanate, barring their moves in the plane changed the r²SCAN line-up by up to 0.05 eV. Relaxed in the DFT code's r²SCAN, eleven alloys' lattice constants lay from 0.1% below to 0.8% above the interpolated ones, so an alloy's strains can be out by that much. Two B cations in equal amounts are in rock-salt order, whose gap may be far from a random alloy's. The layers share an AO plane at one interface and a BO₂ plane at the other, and the barriers are the mean of the two. Those planes leave no charge even where the cations' valences differ, so any electron gas is left out.", "definitions": "The barrier for electrons is the second layer's conduction edge less the first's, and that for holes is the first's valence edge less the second's. Of the four methods, the last is the result, and the only one that the check against measurements speaks of. The substrate only sets the lattice in the plane. Strain is positive under tension, against a lattice that in an alloy is interpolated linearly between calculated ones.", "barriers_from_the_first_layer_into_the_second_eV": {"r²SCAN": {"electrons": 0.573, "holes": -0.43}, "HSE06": {"electrons": 0.732, "holes": -0.679}, "dielectric-dependent hybrid": {"electrons": 0.641, "holes": -0.832}, "that hybrid with spin–orbit coupling": {"electrons": 0.572, "holes": -0.838}}, "calculated_alignment": "staggered (type II)", "layers": [{"material": "YInO₃", "is_an_ordered_model_of_an_alloy": false, "strains_along_the_cell_vectors_in_the_plane_percent": [2.43, 2.43], "principal_strains_in_the_plane_percent": [2.43, 2.43], "strain_along_the_growth_percent": -2.39, "mean_bonds_A": {"In–O": 2.181}, "mean_B_O_B_angles_degrees": {"in the plane": 139.2, "across the plane": 130.4}, "electronic_permittivity_r2scan": 4.29, "share_of_exact_exchange": 0.233, "orbitals_of_the_edges_r2scan": {"valence": {"O 2p": 0.961, "In 4d": 0.033}, "conduction": {"O 2s": 0.256, "O 2p": 0.146, "In 5s": 0.334, "Y 4s": 0.01, "Y 5s": 0.248, "Y 4d": 0.006}}, "gap_eV": {"r²SCAN": 3.217, "HSE06": 4.057, "dielectric-dependent hybrid": 4.623, "that hybrid with spin–orbit coupling": 4.624}, "structure_before_relaxing_A": {"symbols": ["O", "O", "O", "O", "O", "O", "O", "O", "O", "O", "O", "O", "In", "In", "In", "In", "Y", "Y", "Y", "Y"], "cell": [[5.814, 0.0, 0.0], [0.0, 5.814, 0.0], [0.0, 0.0, 7.912135]], "positions": [[1.30815, 1.59885, -0.197805], [4.21515, 1.30815, 0.197805], [1.59885, 4.50585, -0.197805], [4.50585, 4.21515, 0.197805], [0.290697, 0.0, 1.978034], [2.616303, 2.907, 1.978034], [1.30815, 1.59885, 4.153873], [4.21515, 1.30815, 3.758262], [1.59885, 4.50585, 4.153873], [4.50585, 4.21515, 3.758262], [-0.290697, 0.0, 5.934101], [3.197697, 2.907, 5.934101], [0.0, 0.0, 0.0], [2.907, 2.907, 0.0], [0.0, 0.0, 3.956067], [2.907, 2.907, 3.956067], [2.907, 0.0, 1.978034], [0.0, 2.907, 1.978034], [2.907, 0.0, 5.934101], [0.0, 2.907, 5.934101]]}, "structure_after_relaxing_A": {"symbols": ["O", "O", "O", "O", "O", "O", "O", "O", "O", "O", "O", "O", "In", "In", "In", "In", "Y", "Y", "Y", "Y"], "cell": [[5.814, 0.0, 0.0], [0.0, 5.814, 0.0], [0.0, 0.0, 7.834754]], "positions": [[1.049907, 1.857792, 7.326223], [3.956907, 1.049208, 0.508531], [1.857093, 4.764792, 7.326223], [4.764093, 3.956208, 0.508531], [0.802149, 0.419037, 1.958689], [2.104851, 3.326037, 1.958689], [1.049907, 1.857792, 4.425908], [3.956907, 1.049208, 3.408846], [1.857093, 4.764792, 4.425908], [4.764093, 3.956208, 3.408846], [5.011851, -0.419037, 5.876066], [3.709149, 2.487963, 5.876066], [-0.0, 0.0, 0.0], [2.907, 2.907, 0.0], [0.0, 0.0, 3.917377], [2.907, 2.907, 3.917377], [2.938882, -0.320841, 1.958689], [-0.031882, 2.586159, 1.958689], [2.875118, 0.320841, 5.876066], [0.031882, 3.227841, 5.876066]]}}, {"material": "Ca₀.₅Pb₀.₅ZrO₃", "is_an_ordered_model_of_an_alloy": true, "strains_along_the_cell_vectors_in_the_plane_percent": [0.97, 0.97], "principal_strains_in_the_plane_percent": [0.97, 0.97], "strain_along_the_growth_percent": -0.67, "mean_bonds_A": {"Zr–O": 2.111}, "mean_B_O_B_angles_degrees": {"in the plane": 152.3, "across the plane": 149.2}, "electronic_permittivity_r2scan": 5.03, "share_of_exact_exchange": 0.199, "orbitals_of_the_edges_r2scan": {"valence": {"O 2p": 0.755, "Pb 6s": 0.235, "Pb 6p": 0.007}, "conduction": {"O 2s": 0.005, "O 2p": 0.012, "Zr 4d": 0.94, "Pb 6p": 0.038}}, "gap_eV": {"r²SCAN": 3.361, "HSE06": 4.11, "dielectric-dependent hybrid": 4.432, "that hybrid with spin–orbit coupling": 4.358}, "structure_before_relaxing_A": {"symbols": ["O", "O", "O", "O", "O", "O", "O", "O", "O", "O", "O", "O", "Zr", "Zr", "Zr", "Zr", "Ca", "Pb", "Ca", "Pb"], "cell": [[5.814, 0.0, 0.0], [0.0, 5.814, 0.0], [0.0, 0.0, 8.096843]], "positions": [[1.30815, 1.59885, -0.202397], [4.21515, 1.30815, 0.202397], [1.59885, 4.50585, -0.202397], [4.50585, 4.21515, 0.202397], [0.290734, 0.0, 2.024211], [2.616266, 2.907, 2.024211], [1.30815, 1.59885, 4.250819], [4.21515, 1.30815, 3.846024], [1.59885, 4.50585, 4.250819], [4.50585, 4.21515, 3.846024], [-0.290734, 0.0, 6.072633], [3.197734, 2.907, 6.072633], [0.0, 0.0, 0.0], [2.907, 2.907, 0.0], [0.0, 0.0, 4.048422], [2.907, 2.907, 4.048422], [2.907, 0.0, 2.024211], [0.0, 2.907, 2.024211], [2.907, 0.0, 6.072633], [0.0, 2.907, 6.072633]]}, "structure_after_relaxing_A": {"symbols": ["O", "O", "O", "O", "O", "O", "O", "O", "O", "O", "O", "O", "Zr", "Zr", "Zr", "Zr", "Ca", "Pb", "Ca", "Pb"], "cell": [[5.814, 0.0, 0.0], [0.0, 5.814, 0.0], [0.0, 0.0, 8.089697]], "positions": [[1.266428, 1.639581, 7.71549], [4.105662, 1.203274, 0.424694], [1.708338, 4.610726, 7.665003], [4.547572, 4.174419, 0.374206], [0.588348, 0.019186, 2.022424], [2.444082, 3.157153, 2.022424], [1.266428, 1.639581, 4.419055], [4.105662, 1.203274, 3.620154], [1.708338, 4.610726, 4.469542], [4.547572, 4.174419, 3.670642], [5.225652, -0.019186, 6.067272], [3.369918, 2.656847, 6.067272], [0.0, -0.0, -0.0], [2.907, 2.907, -0.0], [0.0, -0.0, 4.044848], [2.907, 2.907, 4.044848], [2.962927, -0.230872, 2.022424], [-0.084513, 2.786345, 2.022424], [2.851073, 0.230872, 6.067272], [0.084513, 3.027655, 6.067272]]}}], "superlattice": {"thicknesses_A": {"Ca₀.₅Pb₀.₅ZrO₃": 22.2, "YInO₃": 25.5}, "atoms_held": [1, 3, 6, 8, 11, 14, 17, 20, 23, 26, 29, 31, 34, 36, 39, 42, 45, 48, 51, 53, 56, 59, 63, 66, 70, 73, 76, 79, 82, 85, 89, 92, 95, 98, 102, 105, 108, 111, 115, 118], "structure_before_relaxing_A": {"symbols": ["O", "O", "O", "O", "O", "O", "O", "O", "O", "O", "O", "O", "O", "O", "O", "O", "O", "O", "O", "O", "O", "O", "O", "O", "O", "O", "O", "O", "O", "O", "O", "O", "O", "Zr", "Zr", "Zr", "Zr", "Zr", "Zr", "Zr", "Zr", "Zr", "Zr", "Zr", "Ca", "Ca", "Ca", "Pb", "Pb", "Pb", "Ca", "Ca", "Pb", "Pb", "Pb", "O", "O", "O", "O", "O", "O", "O", "O", "O", "O", "O", "O", "O", "O", "O", "O", "O", "O", "O", "O", "O", "O", "O", "O", "O", "O", "O", "O", "O", "O", "O", "O", "O", "O", "O", "O", "O", "O", "O", "In", "In", "In", "In", "In", "In", "In", "In", "In", "In", "In", "In", "In", "Y", "Y", "Y", "Y", "Y", "Y", "Y", "Y", "Y", "Y", "Y", "Y", "Y"], "cell": [[5.814, 0.0, 0.0], [0.0, 5.814, 0.0], [0.0, 0.0, 47.709617]], "positions": [[1.266428, 1.639581, 47.335411], [1.266428, 1.639581, 7.71549], [1.266428, 1.639581, 15.805187], [4.105662, 1.203274, 8.514391], [4.105662, 1.203274, 16.604088], [1.708338, 4.610726, 47.284924], [1.708338, 4.610726, 7.665003], [1.708338, 4.610726, 15.7547], [4.547572, 4.174419, 8.463903], [4.547572, 4.174419, 16.5536], [0.588348, 0.019186, 2.022424], [0.588348, 0.019186, 10.112121], [0.588348, 0.019186, 18.201818], [2.444082, 3.157153, 2.022424], [2.444082, 3.157153, 10.112121], [2.444082, 3.157153, 18.201818], [1.266428, 1.639581, 4.419055], [1.266428, 1.639581, 12.508752], [1.266428, 1.639581, 20.598449], [4.105662, 1.203274, 3.620154], [4.105662, 1.203274, 11.709851], [4.105662, 1.203274, 19.799548], [1.708338, 4.610726, 4.469542], [1.708338, 4.610726, 12.559239], [1.708338, 4.610726, 20.648936], [4.547572, 4.174419, 3.670642], [4.547572, 4.174419, 11.760339], [4.547572, 4.174419, 19.850036], [5.225652, 5.794814, 6.067272], [5.225652, 5.794814, 14.156969], [3.369918, 2.656847, 6.067272], [3.369918, 2.656847, 14.156969], [3.369918, 2.656847, 22.246666], [0.0, 0.0, 0.0], [0.0, 0.0, 8.089697], [0.0, 0.0, 16.179394], [2.907, 2.907, 8.089697], [2.907, 2.907, 16.179394], [0.0, 0.0, 4.044848], [0.0, 0.0, 12.134545], [0.0, 0.0, 20.224242], [2.907, 2.907, 4.044848], [2.907, 2.907, 12.134545], [2.907, 2.907, 20.224242], [2.962927, 5.583128, 2.022424], [2.962927, 5.583128, 10.112121], [2.962927, 5.583128, 18.201818], [5.729487, 2.786345, 2.022424], [5.729487, 2.786345, 10.112121], [5.729487, 2.786345, 18.201818], [2.851073, 0.230872, 6.067272], [2.851073, 0.230872, 14.156969], [0.084513, 3.027655, 6.067272], [0.084513, 3.027655, 14.156969], [0.084513, 3.027655, 22.246666], [1.049907, 1.857792, 23.696824], [1.049907, 1.857792, 31.531578], [1.049907, 1.857792, 39.366332], [3.956907, 1.049208, 24.713886], [3.956907, 1.049208, 32.54864], [3.956907, 1.049208, 40.383394], [3.956907, 1.049208, 0.508531], [1.857093, 4.764792, 23.696824], [1.857093, 4.764792, 31.531578], [1.857093, 4.764792, 39.366332], [4.764093, 3.956208, 24.713886], [4.764093, 3.956208, 32.54864], [4.764093, 3.956208, 40.383394], [4.764093, 3.956208, 0.508531], [0.802149, 0.419037, 26.164044], [0.802149, 0.419037, 33.998798], [0.802149, 0.419037, 41.833552], [2.104851, 3.326037, 26.164044], [2.104851, 3.326037, 33.998798], [2.104851, 3.326037, 41.833552], [1.049907, 1.857792, 28.631263], [1.049907, 1.857792, 36.466017], [1.049907, 1.857792, 44.300771], [3.956907, 1.049208, 27.614201], [3.956907, 1.049208, 35.448955], [3.956907, 1.049208, 43.283709], [1.857093, 4.764792, 28.631263], [1.857093, 4.764792, 36.466017], [1.857093, 4.764792, 44.300771], [4.764093, 3.956208, 27.614201], [4.764093, 3.956208, 35.448955], [4.764093, 3.956208, 43.283709], [5.011851, 5.394963, 22.246667], [5.011851, 5.394963, 30.081421], [5.011851, 5.394963, 37.916175], [5.011851, 5.394963, 45.750929], [3.709149, 2.487963, 30.081421], [3.709149, 2.487963, 37.916175], [3.709149, 2.487963, 45.750929], [0.0, 0.0, 24.205355], [0.0, 0.0, 32.040109], [0.0, 0.0, 39.874863], [2.907, 2.907, 24.205355], [2.907, 2.907, 32.040109], [2.907, 2.907, 39.874863], [2.907, 2.907, -0.0], [0.0, 0.0, 28.122732], [0.0, 0.0, 35.957486], [0.0, 0.0, 43.79224], [2.907, 2.907, 28.122732], [2.907, 2.907, 35.957486], [2.907, 2.907, 43.79224], [2.938882, 5.493159, 26.164044], [2.938882, 5.493159, 33.998798], [2.938882, 5.493159, 41.833552], [5.782118, 2.586159, 26.164044], [5.782118, 2.586159, 33.998798], [5.782118, 2.586159, 41.833552], [2.875118, 0.320841, 22.246667], [2.875118, 0.320841, 30.081421], [2.875118, 0.320841, 37.916175], [2.875118, 0.320841, 45.750929], [0.031882, 3.227841, 30.081421], [0.031882, 3.227841, 37.916175], [0.031882, 3.227841, 45.750929]]}, "structure_after_relaxing_A": {"symbols": ["O", "O", "O", "O", "O", "O", "O", "O", "O", "O", "O", "O", "O", "O", "O", "O", "O", "O", "O", "O", "O", "O", "O", "O", "O", "O", "O", "O", "O", "O", "O", "O", "O", "Zr", "Zr", "Zr", "Zr", "Zr", "Zr", "Zr", "Zr", "Zr", "Zr", "Zr", "Ca", "Ca", "Ca", "Pb", "Pb", "Pb", "Ca", "Ca", "Pb", "Pb", "Pb", "O", "O", "O", "O", "O", "O", "O", "O", "O", "O", "O", "O", "O", "O", "O", "O", "O", "O", "O", "O", "O", "O", "O", "O", "O", "O", "O", "O", "O", "O", "O", "O", "O", "O", "O", "O", "O", "O", "O", "In", "In", "In", "In", "In", "In", "In", "In", "In", "In", "In", "In", "In", "Y", "Y", "Y", "Y", "Y", "Y", "Y", "Y", "Y", "Y", "Y", "Y", "Y"], "cell": [[5.814, 0.0, 0.0], [0.0, 5.814, 0.0], [0.0, 0.0, 47.709617]], "positions": [[1.101464, 1.628769, 47.19027], [1.266428, 1.639581, 7.71549], [1.277923, 1.634179, 15.794534], [4.105662, 1.203274, 8.514391], [4.114607, 1.214264, 16.599723], [1.617849, 4.573767, 47.062709], [1.708338, 4.610726, 7.665003], [1.705268, 4.607109, 15.73988], [4.547572, 4.174419, 8.463903], [4.546953, 4.18056, 16.541033], [0.529598, -0.098301, 2.008511], [0.588348, 0.019186, 10.112121], [0.604953, 0.006446, 18.190074], [2.450566, 3.20049, 2.027246], [2.444082, 3.157153, 10.112121], [2.441373, 3.174536, 18.195668], [1.28207, 1.605023, 4.414582], [1.266428, 1.639581, 12.508752], [1.355755, 1.601674, 20.606083], [4.063107, 1.156665, 3.671451], [4.105662, 1.203274, 11.709851], [4.151124, 1.235706, 19.755168], [1.70438, 4.60088, 4.451686], [1.708338, 4.610726, 12.559239], [1.824299, 4.705843, 20.67956], [4.560574, 4.149029, 3.695069], [4.547572, 4.174419, 11.760339], [4.569924, 4.199321, 19.768187], [5.223455, 5.769953, 6.070237], [5.225652, 5.794814, 14.156969], [3.371101, 2.666037, 6.068261], [3.369918, 2.656847, 14.156969], [3.486404, 2.569353, 22.170688], [-0.097088, 0.006608, 0.017057], [0.0, 0.0, 8.089697], [0.006246, 0.003876, 16.175341], [2.907, 2.907, 8.089697], [2.9059, 2.913458, 16.172703], [-0.028817, 0.011197, 4.057697], [0.0, 0.0, 12.134545], [-0.003771, 0.022512, 20.204706], [2.91808, 2.891953, 4.04397], [2.907, 2.907, 12.134545], [2.925369, 2.95931, 20.20629], [2.873478, 5.571482, 2.15581], [2.962927, 5.583128, 10.112121], [2.974432, 5.608142, 18.195583], [5.817367, 2.880842, 2.004474], [5.729487, 2.786345, 10.112121], [5.721481, 2.800096, 18.173614], [2.843382, 0.230013, 6.0572], [2.851073, 0.230872, 14.156969], [0.089991, 3.045369, 6.061027], [0.084513, 3.027655, 14.156969], [0.045088, 3.04055, 22.340947], [1.305545, 1.644954, 23.664396], [1.049907, 1.857792, 31.531578], [0.948135, 1.902331, 39.430998], [4.15933, 1.166383, 24.857881], [3.956907, 1.049208, 32.54864], [3.825472, 0.983133, 40.238918], [3.877845, 0.866907, 0.356398], [2.078005, 4.848478, 23.832207], [1.857093, 4.764792, 31.531578], [1.767886, 4.721209, 39.315939], [4.874424, 3.930642, 24.648147], [4.764093, 3.956208, 32.54864], [4.65681, 4.014408, 40.522216], [4.805139, 3.907545, 0.222805], [0.806917, 0.394402, 26.202961], [0.802149, 0.419037, 33.998798], [0.813469, 0.418402, 41.807252], [2.072531, 3.317828, 26.157426], [2.104851, 3.326037, 33.998798], [2.126973, 3.312047, 41.852816], [0.895224, 1.914859, 28.555961], [1.049907, 1.857792, 36.466017], [1.194493, 1.790785, 44.390427], [3.822934, 1.001337, 27.722046], [3.956907, 1.049208, 35.448955], [4.132502, 1.138105, 43.095619], [1.72833, 4.709316, 28.720422], [1.857093, 4.764792, 36.466017], [2.035302, 4.840041, 44.179412], [4.611976, 4.021205, 27.506323], [4.764093, 3.956208, 35.448955], [4.96877, 3.867606, 43.469247], [5.087847, 5.79531, 22.171096], [4.983321, 5.38295, 30.09267], [5.011851, 5.394963, 37.916175], [5.042124, 5.472477, 45.742399], [3.675784, 2.50199, 30.075729], [3.709149, 2.487963, 37.916175], [3.711024, 2.451673, 45.750465], [0.072836, -0.051222, 24.211137], [0.0, 0.0, 32.040109], [-0.045085, 0.001418, 39.87694], [2.960942, 2.906706, 24.241375], [2.907, 2.907, 32.040109], [2.872184, 2.906162, 39.873258], [2.908563, 2.882254, -0.010995], [-0.057232, -0.016624, 28.124901], [0.0, 0.0, 35.957486], [0.061402, 0.005525, 43.781308], [2.834195, 2.910671, 28.129193], [2.907, 2.907, 35.957486], [2.979992, 2.898269, 43.78538], [2.948627, 5.499246, 26.129139], [2.938882, 5.493159, 33.998798], [2.931145, 5.502903, 41.825024], [5.749113, 2.552718, 26.233186], [5.782118, 2.586159, 33.998798], [5.796986, 2.584397, 41.837168], [2.827095, 0.348237, 22.223625], [2.878713, 0.305955, 30.062713], [2.875118, 0.320841, 37.916175], [2.801899, 0.31476, 45.817979], [0.030636, 3.241475, 30.118271], [0.031882, 3.227841, 37.916175], [0.030508, 3.221672, 45.726005]]}}, "run_times": ["r²SCAN relaxation of a strained layer in the DFT code, 4 runs (20 atoms): 52 to 131 s each on 16 vCPUs (Intel Xeon).", "r²SCAN bands and permittivity of a strained layer in the DFT code, 2 runs (20 atoms): 111 to 153 s each on 16 vCPUs (Intel Xeon).", "r²SCAN, HSE06, dielectric-dependent hybrid and spin–orbit levels of a strained layer in the DFT code, 2 runs (20 atoms): 133 to 245 s each on 16 vCPUs (Intel Xeon).", "r²SCAN relaxation of the superlattice (120 atoms): 523 s on 16 vCPUs (Intel Xeon)."]}